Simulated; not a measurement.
{"formula": "KLi2PS4", "space_group": "I-42m", "property": "band gap", "method": {"name": "HSE06, without phonons or spin–orbit coupling, but for the values that name the coupling", "program": "dft", "known_error": "In our tests on 150 semiconductors to which it gave 1 to 4 eV, HSE06 missed the measured gap by 0.3 eV on average, and was up to about 1 eV too narrow in ionic ones."}, "notes": ["Coordinates of k are in the reciprocal axes of the conventional cell."], "values": {"band_gap_eV": 3.53, "gap_type": "direct", "valence_top_at": "zone-boundary point k = (0, 0, 1)", "conduction_bottom_at": "zone-boundary point k = (0, 0, 1)", "least_direct_gap_eV": 3.53, "band_gap_with_spin_orbit_eV": 3.52}, "structure": {"cell": {"a": 6.496, "c": 8.127}, "sites": [["K", "2a", 0, 0, 0], ["Li", "4d", 0, 0.5, 0.25], ["P", "2b", 0, 0, 0.5], ["S", "8i", 0.1833, 0.1833, 0.3557]], "relaxed_in": "r²SCAN", "starting_structure": "a calculated one, made by putting other elements into a structure from the Materials Project or the Crystallography Open Database and relaxing it with the learned potential PET-OMat"}, "ground_state": {"method": "r²SCAN", "program": "dft", "energy_above_hull_meV_per_atom": 0, "band_gap_eV": 2.81, "magnetic_order": "none"}, "notes_on_the_results": {"notes": ["The gap with spin–orbit coupling is HSE06's, less the 0.01 eV that the coupling takes from the gap in r²SCAN on this structure."]}, "run_times": {"this_property": ["HSE06 single point with band energies (8 atoms, 75 k-points, bands at 5 k-points): 11 s on 16 vCPUs (AMD EPYC).", "r²SCAN+SOC single point with band energies (8 atoms, 75 k-points, with a search for the band edges over many further k-points): 11 s on 16 vCPUs (AMD EPYC).", "Together these used 5.9 vCPU-minutes.", "Of these, the runs added for a study of the band edges with spin–orbit coupling (methods run: r²SCAN+SOC) used 2.9 vCPU-minutes.", "A calculation may also rest on runs that weren't added for it."]}}